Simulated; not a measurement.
{"formula": "LaMn4S8", "space_group": "R-3m", "property": "Bader charges", "method": {"name": "r²SCAN, with Bader's analysis of the density", "program": "our DFT code", "known_error": "In our tests on over 100 crystals, our DFT code's and VASP's mean charges of an element differed by 0.01 e in the median, and by about 0.3 e at most, in perchlorates, where our DFT code's match a calculation with all the electrons."}, "notes": ["Sites are numbered by element in the order of the structure's list, and are given only where an element's atoms differ by 0.05 e or more.", "A Bader charge is not an oxidation state: in a salt it's usually smaller, and in an alloy it also counts how the atoms share the space.", "Our own script averages the atoms' charges, and gives any maximum of the density on a bond between two like atoms of a non-metal or metalloid to those atoms.", "Electrons between the atoms, as in an electride, count as an atom's unless the density has a maximum there.", "The remaining notes are on the crystal's structure and ground state.", "Without a U, r²SCAN can turn an insulating sulfide or selenide with moments into a metal, as r²SCAN did GaV₄S₈ in our tests, though most such metals had no gap in HSE06 either.", "r²SCAN can give a metal moments that are too large, or that the real one lacks, and can choose the wrong order."], "caution": "The crystal's structure or ground state is in some doubt; see the notes after the results.", "values": {"mean_charges_e": {"La": 1.97, "Mn": 1.34, "S": -0.92}, "charges_of_unlike_sites_e": {"S1": -0.79, "S2": -0.96}, "mean_basin_volumes_Å3": {"La": 22.8, "Mn": 9.7, "S": 28.1}}, "structure": {"cell": {"a": 7.027, "c": 20.413}, "sites": [["La", "3a", 0, 0, 0], ["Mn", "3b", 0, 0, 0.5], ["Mn", "9d", 0.5, 0, 0.5], ["S", "6c", 0, 0, 0.2303], ["S", "18h", 0.1623, 0.8377, 0.1016]], "relaxed_in": "r²SCAN", "starting_structure": "a calculated one from the Alexandria database"}, "ground_state": {"method": "r²SCAN", "program": "our DFT code", "energy_above_hull_meV_per_atom": 85, "magnetic_order": "ferrimagnetic", "kind_of_order_is_decided_in_this_method": false}, "notes_on_the_results": {"notes": ["The remaining notes are on the crystal's structure and ground state.", "The magnetic order is undecided, since the lowest states are too close to rank with confidence.", "The Mn ions lie on a symmetry axis and, by a rough count from the net moment, may have their d level partly filled, and no run started from a Jahn–Teller distortion that alternates from ion to ion. So r²SCAN could have missed a gap that needs such a distortion, or an order of the orbitals or charges."]}, "run_times": {"this_property": ["Our DFT code, r²SCAN single point with Bader charges (13 atoms, 400 k-points, spin-polarised): 25 s on 16 vCPUs (AMD EPYC)."]}}